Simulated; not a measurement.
{"formula": "Rb2AgGaF6", "space_group": "Fm-3m", "property": "refractive index and optical absorption", "method": {"name": "r²SCAN by independent particles, moved to HSE06's gap, without excitons, local fields, phonons or spin–orbit coupling", "program": "dft", "known_error": "In our tests on 54 crystals with direct gaps over 1.2 eV, it missed the refractive index measured below the gap by 3% on average, while Abbe numbers were about a quarter too high, and absorption near the edge was often only half the measured."}, "notes": ["The onsets rest on HSE06's gap, which is too narrow in such halides, and leave out excitons, which lower a real edge and so take back part of that error. In our tests on five, that gap lay from 1.5 eV under the measured edge of absorption to 0.3 above it.", "The remaining notes are on the crystal's structure and ground state.", "r²SCAN puts Cu's and Ag's filled d levels too high, so such a compound's gap is typically 1 to 2 eV too narrow, and can close."], "values": {"refractive_index_at_long_wavelengths": 1.51, "electronic_permittivity": 2.27, "refractive_index_at_589_nm": 1.52, "abbe_number": 77, "onset_of_direct_absorption_at_1_per_μm_eV": 5.61, "onset_above_band_gap_eV": 1.1, "onset_of_direct_absorption_at_10_per_μm_eV": 7.7, "direct_absorption_at_589_nm_per_μm": 0, "efficiency_of_an_ideal_solar_cell_0.5_μm_thick_by_direct_absorption_percent": 0.0}, "structure": {"cell": {"a": 8.604}, "sites": [["Rb", "8c", 0.25, 0.25, 0.25], ["Ag", "4a", 0, 0, 0], ["Ga", "4b", 0.5, 0.5, 0.5], ["F", "24e", 0.2794, 0, 0]], "relaxed_in": "r²SCAN", "starting_structure": "a calculated one from the Materials Project"}, "ground_state": {"method": "r²SCAN", "program": "dft", "energy_above_hull_meV_per_atom": 0, "magnetic_order": "none"}, "notes_on_the_results": {"notes": ["Every transition is moved up by 1.45 eV, which makes the least direct gap 4.51 eV, as in HSE06. That is also its band gap, to within 0.02 eV.", "The transition across r²SCAN's least direct gap, at Γ, is forbidden or nearly so: its Kane energy 2|p|²/m is under 0.01 eV. The first transition at that point whose mean Kane energy is 1 eV or more lies 3.02 eV higher.", "Direct absorption that is under 1 per μm, but can still matter in a thick piece, begins at the least direct gap of 4.51 eV.", "Up to 12 eV, the mean ε₂, smoothed by 0.1 eV, has peaks of 1.4 at 8.3 eV, 1.1 at 9.8 eV and 1.3 at 11.4 eV."]}, "run_times": {"this_property": ["HSE06 single point with band energies (10 atoms, 3×3×3 k-mesh, bands at 3 k-points): 8 s on 16 vCPUs (AMD EPYC).", "r²SCAN single point with independent-particle optics (10 atoms, 5×5×5 k-mesh, 80 bands, k·p interpolation between the k-points): 21 s on 4 vCPUs (AMD EPYC).", "r²SCAN single point with independent-particle optics (10 atoms, 5×5×5 k-mesh, 1 k-point for the optics, 18 empty bands): 6 s on 4 vCPUs (AMD EPYC).", "Together these used 3.9 vCPU-minutes."]}}